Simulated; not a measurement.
{"step": "CH3* + O* → CH2* + OH*", "face": "Rh(100)", "about": "Part of a network of reactions for the thermal atomic layer deposition of Rh on itself. The slab was cut from the crystal at rev-vdW-DF2's lattice (a = 3.811 Å), and is 7.6 Å thick, with its lowest 60% of atoms held. In rev-vdW-DF2 its surface energy is 14% above that of the lowest face that was tried, (111). In rev-vdW-DF2's tests of this slab with Cl, CO and an adatom, a finer k-mesh than the energies' moved an energy of adsorption by up to 0.01 eV (0.6%), a wider cell (where the site was the same) by 0.007 eV (0.4%), and more held layers by 0.02 eV (1.1%), where the percentages are of those energies' mean size.", "method": "Plane-wave PAW DFT in our DFT code. rev-vdW-DF2 made the structures and vibrations, from starts that learned potentials proposed, and r²SCAN+rVV10, optB88-vdW and RPBE are single points on those structures. optB88-vdW is close kin to rev-vdW-DF2, so their agreement shows little, and RPBE has no dispersion, so it binds large fragments too weakly. A star marks what is adsorbed. Each fragment is alone in its cell on a clean face, where a film that grows is crowded and rough. Energies are electronic, with no zero-point energy unless they say so. The slab is Rh80, with its lowest 48 atoms held, in a cell of 1.16 nm² by 22.5 Å, with a dipole correction. Its k-mesh is 2×2 shifted for structures and 3×3 for energies, which are extrapolated from a Gaussian smearing of 0.2 eV. Each energy had a search for lower electronic states. rev-vdW-DF2's also tested for a magnet, and the other methods have spin only where it found one. Wavenumbers are with the slab held still, so by the reduced mass the stretch of a bond to one of its atoms is too low, by up to about half where that atom is much the lighter. Reactants and products are each at their lowest found, and apart, from runs that aren't among those timed here. Atoms count as bonded within 1.22 times the sum of their covalent radii plus 0.1 Å, and hollows of different stacking aren't told apart.", "search": "The learned potential PET-MAD began 18 scans and 40 guesses with the bonds half made, and refined the lowest, which it also tried at 24 other places. Another learned potential climbed from 32 copies of the lowest tops. DFT tried 2 of the lowest paths, and a lower one may exist. Moves between sites and conformers are taken to be faster than the step. One calculator jumped between all these structures, which is the likely cause of any warning on its trajectory's energy.", "known_errors": ["Against 15 barriers of small molecules on Ru, Rh, Ir and NiAl, derived from measurements (three are those of functionals that match molecular beams, one of them RPBE), the mean absolute error was 0.41 eV (46% of the mean size) in rev-vdW-DF2, 0.50 (55%) in r²SCAN+rVV10, 0.35 (39%) in optB88-vdW and 0.16 (18%) in RPBE. On average rev-vdW-DF2 put the 7 from the gas 0.56 eV (77%) too low, the 5 splittings on the surface 0.29 eV (31%) too low and the 3 recombinations 0.28 eV (22%) too high. In rev-vdW-DF2, 29 differences between them of over 0.2 eV (0.87 on average) were 58% off, and 86% had the right sign. So rev-vdW-DF2 missed our pass mark (0.2 eV and 25%, with differences under 50% off and 85% right in sign). RPBE met it. Trends between faces are barely tested. No measured case had a halogen, a precursor or a large ligand, or was on Mo or a silicide.", "A random 162 steps were searched again on PET-MAD alone, about three times as hard and from another seed. In rev-vdW-DF2 its top was over 0.1 eV lower (about 14% of a typical barrier) in 24, and that much higher in 11. Only 10 of the lower ones were converged saddles that lead to the products, and those were at most 0.5 eV lower.", "As a test of the program alone, VASP made r²SCAN+rVV10 single points on the same structures for 1099 steps of smaller fragments without spin. Its barriers differed from our DFT code's by a mean 0.004 eV (0.6% of their mean size), and by at most 0.03."], "outcome": "The top is a saddle that was converged on DFT's forces, with a negative curvature along its mode. DFT relaxations from its two sides gave the structures before and after it. Those could stop at 0.05 eV/Å, so either may be a shelf and no true minimum.", "top_above_the_reactants_eV": {"rev-vdW-DF2": 0.95, "r²SCAN+rVV10": 1.05, "optB88-vdW": 1.0, "RPBE": 0.98, "range": "0.10 eV, 10% of their mean size (0.10 eV without RPBE)"}, "reaction_energy_eV": {"rev-vdW-DF2": -0.25, "r²SCAN+rVV10": -0.3, "optB88-vdW": -0.14, "RPBE": -0.21, "range": "0.16 eV, 71% of their mean size (0.16 eV without RPBE)", "signs": "agree"}, "rates": {"about": "By transition-state theory, at kT/h over the highest in free energy of the top and the two sides, with no tunnelling, diffusion or count of equivalent paths. Where two fragments meet, a constant is per site, and is to be multiplied by both coverages. The adsorbate's atoms vibrate harmonically on a rigid slab, with imaginary modes and those under 50 cm⁻¹ raised to that, which understates the entropy of what is loosely bound.", "°C": [200, 300, 400], "forward": {"rev-vdW-DF2_zero_point_change_to_the_top_eV": -0.13, "rev-vdW-DF2_prefactor_over_the_top_at_300_°C_per_s": "9.6e+11", "log10_rate_constant_per_s": {"rev-vdW-DF2": [3.2, 4.8, 5.8], "r²SCAN+rVV10": [2.2, 3.9, 5.1], "optB88-vdW": [2.6, 4.3, 5.4], "RPBE": [2.9, 4.5, 5.6], "range": [1.0, 0.9, 0.7], "range_without_RPBE": [1.0, 0.9, 0.7]}}, "backward": {"rev-vdW-DF2_zero_point_change_to_the_top_eV": -0.09, "rev-vdW-DF2_prefactor_over_the_top_at_300_°C_per_s": "3.1e+12", "log10_rate_constant_per_s": {"rev-vdW-DF2": [0.7, 2.8, 4.2], "r²SCAN+rVV10": [-1.0, 1.4, 3.1], "optB88-vdW": [1.2, 3.2, 4.6], "RPBE": [0.7, 2.8, 4.2], "range": [2.2, 1.8, 1.5], "range_without_RPBE": [2.2, 1.8, 1.5]}}}, "in_rev-vdW-DF2": {"apart": {"CH3*": "C to 2 Rh; H to 1 Rh", "O*": "O to 4 Rh", "CH2*": "C to 4 Rh; H to 2 Rh", "OH*": "O to 2 Rh"}, "along_the_path": {"before": {"eV_against_the_top_on_the_structures_mesh": -0.82, "parting_C1–H4_Å": 1.1, "forming_H4–O5_Å": 2.47, "bonded": "C to 2 Rh; H to 1 Rh; O to 2 Rh"}, "top": {"eV_against_the_top_on_the_structures_mesh": 0.0, "parting_C1–H4_Å": 1.38, "forming_H4–O5_Å": 1.23, "bonded": "C to 2 Rh; H to 1 Rh; O to 2 Rh"}, "after": {"eV_against_the_top_on_the_structures_mesh": -1.17, "parting_C1–H4_Å": 3.27, "forming_H4–O5_Å": 0.98, "bonded": "C to 4 Rh; H to 2 Rh; O to 2 Rh"}}, "at_the_top": {"bonds_to_the_slab_Å": {"C1–Rh(s)": [2.02, 2.17], "H2–Rh(s)": [1.88], "O5–Rh(s)": [1.98, 1.99]}, "own_bonds_Å": {"C1–H2": 1.17, "C1–H3": 1.1, "C1–H4": 1.38, "H4–O5": 1.23}, "bader_charge_e": -0.76, "bader_charges_e": {"C1": -0.45, "H2": 0.05, "H3": 0.06, "H4": 0.4, "O5": -0.82}, "work_function_eV": {"clean": 5.37, "with_it": 5.27}, "d_band_centre_of_the_bonded_atoms_when_clean_eV": -1.69, "largest_move_of_a_slab_atom_Å": 0.13, "wavenumbers_cm-1": "1476i 198 243 352 438 463 515 536 625 748 1114 1299 1312 2313 2971", "structure_Å": "C1 0.00 0.00 1.66; H2 1.12 0.22 1.89; H3 -0.32 -0.71 2.44; H4 -0.13 1.36 1.81; O5 0.04 2.54 1.49; Rh(s) -1.27 -0.06 0.08; Rh(s) 1.48 -0.12 0.07; Rh(s) -1.35 2.68 0.08; Rh(s) 1.45 2.67 0.10"}}, "run_times": ["a search for a fragment's poses with the learned potential PET-MAD (84 atoms): 176 s on 16 vCPUs (Intel Xeon).", "a search for a step's saddles with the learned potential PET-MAD (85 atoms): 1,341 s on 16 vCPUs (AMD EPYC).", "rev-vdW-DF2 search for a saddle and its ends in our DFT code, with the learned potential PET-MAD choosing the steps (85 atoms): 1,711 s on 16 vCPUs (Intel Xeon).", "rev-vdW-DF2 relaxation of a slab in our DFT code (80 atoms): 67 s on 16 vCPUs (Intel Xeon).", "rev-vdW-DF2 single point on a slab in our DFT code, with a search for lower electronic states, 3 runs (80 to 85 atoms): 26 to 613 s each on 16 vCPUs (AMD EPYC, Intel Xeon).", "r²SCAN+rVV10 single point on a slab in our DFT code, with a search for lower electronic states, 2 runs (80 to 85 atoms): 309 to 667 s each on 16 vCPUs (Intel Xeon).", "optB88-vdW single point on a slab in our DFT code, with a search for lower electronic states, 2 runs (80 to 85 atoms): 98 to 254 s each on 16 vCPUs (Intel Xeon).", "RPBE single point on a slab in our DFT code, with a search for lower electronic states, 2 runs (80 to 85 atoms): 41 to 143 s each on 16 vCPUs (Intel Xeon).", "searches for saddles and their ends with a learned potential, and not DFT (85 atoms): 13 s on one shared H100.", "rev-vdW-DF2 force constants of an adsorbate by finite differences in our DFT code (85 atoms): 601 s on 16 vCPUs (AMD EPYC)."]}